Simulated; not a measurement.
{"formula": "Np2O5Cl4", "space_group": "P-1", "property": "refractive index and optical absorption", "method": {"name": "r²SCAN with spin–orbit coupling, by independent particles, with the shift that would give HSE06's gap without the coupling, and without excitons, local fields or phonons", "program": "dft", "known_error": "In our tests it missed 15 measured gaps of compounds of Tl, Pb or Bi by 0.4 eV on average, mostly too low, and eight refractive indices were 4% too high."}, "notes": ["Each transition is smeared by 0.1 eV, which limits how well an onset is placed.", "The remaining notes are on the crystal's structure and ground state.", "Where empty 5f levels set the gap, that in r²SCAN+rVV10 can be far narrower than a hybrid functional's, and we haven't tested it against measurement.", "With spin–orbit coupling a gap in r²SCAN+rVV10 is usually too narrow, so it needn't be nearer the real one than the gap without."], "caution": "The crystal's structure or ground state is in some doubt; see the notes after the results.", "values": {"refractive_index_at_long_wavelengths": 2.13, "electronic_permittivity": 4.57, "refractive_index_at_589_nm": 2.67, "refractive_index_at_589_nm_by_polarisation": {"at 35° from a": 2.05, "at 17° from c": 2.73, "at 48° from b": 3.21}, "birefringence_at_long_wavelengths": 0.32, "birefringence_at_589_nm": 1.16, "abbe_number": null, "onset_of_direct_absorption_at_1_per_μm_eV": 1.97, "onset_above_band_gap_eV": 0.1, "onset_of_direct_absorption_at_10_per_μm_eV": 2.2, "direct_absorption_at_589_nm_per_μm": 5.8, "efficiency_of_an_ideal_solar_cell_0.5_μm_thick_by_direct_absorption_percent": 22.3}, "structure": {"cell": {"a": 5.128, "b": 6.628, "c": 7.659, "alpha": 71.84, "beta": 77.55, "gamma": 85.03}, "sites": [["Np", "2i", 0.091, 0.8927, 0.2639], ["O", "1a", 0, 0, 0], ["O", "2i", 0.194, 0.2585, 0.6407], ["O", "2i", 0.3741, 0.047, 0.191], ["Cl", "2i", 0.1864, 0.792, 0.616], ["Cl", "2i", 0.3479, 0.5813, 0.1893]], "relaxed_in": "r²SCAN+rVV10", "starting_structure": "a calculated one from the Alexandria database"}, "ground_state": {"method": "r²SCAN+rVV10", "program": "dft", "energy_above_hull_meV_per_atom": 104, "magnetic_order": "none"}, "notes_on_the_results": {"notes": ["Every transition is moved up by 1.22 eV, which without the coupling would make the least direct gap 2.27 eV, as in HSE06. The coupling narrows r²SCAN's least direct gap by 0.34 eV, to 0.71 eV, which the shift makes 1.93 eV. It narrows r²SCAN's band gap by 0.35 eV, and the same change turns the 2.22 eV in HSE06 into 1.87 eV.", "Some polarisation reaches 1 per μm at 1.93 eV, and at 2.11 eV all of them do, a spread of 0.18 eV. The first polarisation lies at 53° from a and the last at 39° from a, 90° apart.", "Up to 9 eV, the mean ε₂, smoothed by 0.1 eV, has peaks of 3.4 at 3.1 eV, 2.6 at 5.2 eV, 1.7 at 7.2 eV and 2.5 at 8.5 eV.", "Light of 589 nm lies above the direct gap, so the index there is the real part of a complex one, which we haven't tested and which can change fast with the wavelength. The mean index doesn't rise from 656 nm to 486, where it is 2.46 and 2.35, so it has no Abbe number.", "The mean indices, the absorption, its onsets and the efficiency are from n and k averaged over the three principal polarisations, whose permittivities are the eigenvalues of the complex tensor. The electronic permittivity is the mean of those eigenvalues in the static limit, and so needn't be the mean index squared. At 589 nm the three polarisations have indices of 2.05, 2.75 and 3.20, and coefficients 4πk/λ of 1.0, 2.1 and 14 per μm. The principal polarisations aren't all linear here, so their indices differ from those of linear ones, which give the birefringence. The onsets that are given for single polarisations are for linear ones, which needn't be these. Where the polarisations differ much, a real film or powder can be far from their mean, depending on its grains' size and orientation.", "Sunlight (AM1.5G) offers 17.7 mA/cm² above the band gap of 1.87 eV, of which a film 500 nm thick on a mirror, with no reflection at its front, absorbs 15.4 by direct transitions. With only the radiative loss of a perfect absorber with that gap, a film's efficiency would be 22.3%. That is as uncertain as the absorption near the edge.", "Without the coupling, by the same functional and shift, absorption would reach 1 per μm at 2.27 eV, which is 0.05 eV above its band gap of 2.22 eV; the spread between polarisations would be 0.25 eV; the index at 589 nm would be 2.46; a film's efficiency would be 16.4%.", "Local fields would lower the index and the absorption most for light polarised perpendicular to its chains. With an empty 5f shell, the real absorption can begin far under HSE06's gap. UO₃'s begins about 1 eV under it (Wei et al., Chem. Sci. 16, 6744, 2025), and uranyl salts absorb from 2.5 eV (Skrodzki et al., Sci. Rep. 8, 11629, 2018), though our HSE06 gives UO₂F₂ a gap of 5.0 eV. The shift exceeds the unshifted direct gap with the coupling, so the strength of the absorption near the edge is uncertain. r²SCAN misplaces the f levels of Np, so the transitions from or to them are unreliable.", "HSE06's own gap with the coupling is 1.76 eV, where this spectrum takes 1.87.", "The remaining notes are on the crystal's structure and ground state.", "The crystal's relaxation moved far from the starting structure."]}, "run_times": {"this_property": ["r²SCAN single point (11 atoms, 45 k-points): 28 s on 4 vCPUs (Intel Xeon).", "r²SCAN single point (11 atoms, 180 k-points): 25 s on 16 vCPUs (Intel Xeon).", "r²SCAN single point with band energies, 2 runs (11 atoms, 45 k-points): 7 s (bands at 61 k-points) and 13 s (bands at 170 k-points) on 16 vCPUs (Intel Xeon).", "r²SCAN single point with band energies (11 atoms, 45 k-points, bands at 15 k-points): 29 s on 4 vCPUs (Intel Xeon).", "HSE06 single point with band energies (11 atoms, 72 k-points, bands at 4 k-points): 4.2 min on 16 vCPUs (Intel Xeon).", "r²SCAN+SOC single point with band energies (11 atoms, 45 k-points, with a search for the band edges over many further k-points): 6.6 min on 16 vCPUs (Intel Xeon).", "r²SCAN+SOC single point with independent-particle optics (11 atoms, 112 k-points, 896-point k-mesh for the optics, 140 empty bands): 17 min on 32 vCPUs (Intel Xeon).", "r²SCAN single point with independent-particle optics (11 atoms, 112 k-points, 896-point k-mesh for the optics, 70 empty bands): 2.0 min on 16 vCPUs (Intel Xeon).", "r²SCAN single point with independent-particle optics (11 atoms, 90 k-points, 70 empty bands, k·p interpolation between the k-points): 11 min on 4 vCPUs (Intel Xeon).", "Together these used 14 vCPU-hours."]}}